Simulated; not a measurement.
{"series": "Pt adatoms on Co(0001), under strain", "what_changes": "the biaxial strain", "about": "These values are gathered from the members' own records, and the series may have further members that aren't given here. A pair of members is compared in the methods that have both. The methods disagree on it if two put it in opposite orders, each by more than any stated margin, and it's otherwise too close to tell if one is within that margin. Signs are counted likewise. A percentage is null where the mean size is within the margin. Agreement between methods doesn't show that they're right.", "quantities": [{"quantity": "barrier for hopping, in the easiest direction, in eV", "methods_and_checks": [{"for": ["3% of biaxial compression", "1.5% of biaxial compression", "1.5% of biaxial tension", "3% of biaxial tension"], "about": "Plane-wave PAW in the DFT code. Sites and paths were searched on a learned potential that was corrected to each member's first method, and were converged in every semilocal one, while any hybrid's values are single points. A barrier for hopping is the highest saddle on the lowest route that was found from the adatom's lowest site to a copy of it, less that site's energy. On flat faces, mostly of metals, r²SCAN+rVV10's barriers have a median error of 26% against 87 measurements, which misses our mark of 20%. No strained, capped, alloyed or partly covered metal was among them."}, {"for": ["no strain"], "about": "Plane-wave PAW in the DFT code. Sites and paths were searched on a learned potential that was corrected to each member's first method, and were converged in every semilocal one, while any hybrid's values are single points. A barrier for hopping is the highest saddle on the lowest route that was found from the adatom's lowest site to a copy of it, less that site's energy. On flat faces, mostly of metals, r²SCAN+rVV10's barriers have a median error of 26% against 87 measurements, which misses our mark of 20%."}], "members": [{"member": "3% of biaxial compression", "RPBE": 0.112, "r²SCAN+rVV10": 0.079}, {"member": "1.5% of biaxial compression", "RPBE": 0.133, "r²SCAN+rVV10": 0.077}, {"member": "no strain", "RPBE": 0.149, "r²SCAN+rVV10": 0.091}, {"member": "1.5% of biaxial tension", "RPBE": 0.159, "r²SCAN+rVV10": 0.095}, {"member": "3% of biaxial tension", "RPBE": 0.161, "r²SCAN+rVV10": 0.094}], "agreement": {"margin": 0.02, "r²SCAN+rVV10 against RPBE": {"on_each_member's_sign": {"agree": 5, "disagree": 0}, "on_each_pair's_order": {"agree": 0, "disagree": 0, "too_close_to_tell": 10}, "mean_difference": -0.0556, "mean_absolute_difference_as_percent_of_the_mean_size": 38.9, "mean_absolute_difference_in_changes_between_members_as_percent_of_their_mean_size": 61.3}}}, {"quantity": "adsorption energy, in eV", "methods_and_checks": ["Plane-wave PAW in the DFT code. Sites and paths were searched on a learned potential that was corrected to each member's first method, and were converged in every semilocal one, while any hybrid's values are single points. An adsorption energy is from the clean slab and the free atom, and is negative where the atom binds. Against 26 measured adsorption energies of metal atoms, nearly all on metals, r²SCAN+rVV10's median error is 26% (0.53 eV; always guessing the measured median gives 15%), and it binds too strongly in 21. That misses our mark of 10%."], "members": [{"member": "3% of biaxial compression", "RPBE": -4.287, "r²SCAN+rVV10": -5.256}, {"member": "1.5% of biaxial compression", "RPBE": -4.348, "r²SCAN+rVV10": -5.305}, {"member": "no strain", "RPBE": -4.396, "r²SCAN+rVV10": -5.374}, {"member": "1.5% of biaxial tension", "RPBE": -4.445, "r²SCAN+rVV10": -5.43}, {"member": "3% of biaxial tension", "RPBE": -4.508, "r²SCAN+rVV10": -5.483}], "agreement": {"margin": 0.02, "r²SCAN+rVV10 against RPBE": {"on_each_member's_sign": {"agree": 5, "disagree": 0}, "on_each_pair's_order": {"agree": 10, "disagree": 0}, "mean_difference": -0.973, "mean_absolute_difference_as_percent_of_the_mean_size": 22.1, "mean_absolute_difference_in_changes_between_members_as_percent_of_their_mean_size": 12.1}}}]}